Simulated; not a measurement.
{"formula": "YNbRh2Sb2", "space_group": "Pmn2_1", "property": "Seebeck coefficient against doping and temperature", "of": {"carriers": "holes"}, "method": {"name": "Boltzmann equation at a constant relaxation time, on HSE06's bands with spin–orbit coupling, as our own script fitted them to its levels and r²SCAN's", "program": "The DFT code and BoltzTraP2 26.3.1", "known_error": "In our tests on 16 doped crystals with gaps under 1 eV in r²SCAN, it missed 66 measured coefficients by 20 μV/K in the median, and nine in ten by under 70. Our checks add no k-points between the lines that a note describes, so a value can occasionally be off by several times what they show, above all where many bands cross near an edge, as in a supercell."}, "notes": ["In an intermetallic compound of a transition metal, HSE06 can make the gap far too wide.", "Each mass is that of one parabolic band with as many holes and the same conductivity or Seebeck coefficient. Those are of the holes alone, and count the undoped crystal's own among them.", "While one sign of carrier conducts, the coefficient depends on how the relaxation time changes with energy, and not on its length. The second set of values has scattering in proportion to the density of states, which in doped crystals missed measurements by more, nearly always falling short, and sometimes had the wrong sign.", "Doping only moves the Fermi level in the static crystal's bands, which is crude at 10²¹ per cm³. Phonon drag and polarons are left out, and whether the crystal can be so doped or so heated isn't calculated."], "caution": "Some of these results are doubtful; see the notes after them.", "structure": {"cell": {"a": 4.476, "b": 8.972, "c": 6.337}, "sites": [["Y", "2a", 0, 0.1236, 0], ["Nb", "2a", 0, 0.6208, 0.0142], ["Rh", "2a", 0, 0.3905, 0.2737], ["Rh", "2a", 0, 0.849, 0.2341], ["Sb", "2a", 0, 0.13, 0.4957], ["Sb", "2a", 0, 0.624, 0.523]], "relaxed_in": "r²SCAN", "starting_structure": "a calculated one from the Open Quantum Materials Database"}, "values": {"net_doping_per_cm3": [1e+18, 1e+19, 1e+20, 1e+21], "seebeck_coefficient_microvolt_per_K": {"300 K": [494, 299, 123, 54], "600 K": [592, 395, 208, 101], "900 K": [618, 471, 281, 140]}, "seebeck_coefficient_with_scattering_by_density_of_states_microvolt_per_K": {"300 K": [430, 239, 84, -4], "600 K": [525, 328, 141, 9], "900 K": [543, 384, 191, 37]}, "seebeck_coefficient_by_axis_microvolt_per_K": {"a": {"300 K": [499, 304, 126, 41], "600 K": [591, 394, 205, 93], "900 K": [637, 468, 277, 140]}, "b": {"300 K": [445, 251, 112, 105], "600 K": [678, 485, 326, 155], "900 K": [642, 576, 385, 185]}, "c": {"300 K": [488, 294, 117, 61], "600 K": [585, 387, 201, 97], "900 K": [577, 459, 269, 124]}}, "conductivity_over_relaxation_time_1e18_per_ohm_m_s": {"300 K": [0.04, 0.4, 3.6, 20], "600 K": [0.032, 0.32, 3.0, 20], "900 K": [0.028, 0.26, 2.5, 19]}, "conductivity_over_relaxation_time_by_axis_1e18_per_ohm_m_s": {"a": {"300 K": [0.075, 0.74, 7.0, 36], "600 K": [0.062, 0.61, 5.8, 36], "900 K": [0.051, 0.49, 4.6, 34]}, "b": {"300 K": [0.0039, 0.036, 0.22, 6.4], "600 K": [0.0033, 0.033, 0.33, 6.4], "900 K": [0.0049, 0.044, 0.46, 6.0]}, "c": {"300 K": [0.042, 0.41, 3.6, 18], "600 K": [0.032, 0.32, 2.9, 18], "900 K": [0.027, 0.24, 2.3, 17]}}, "undoped_seebeck_coefficient_microvolt_per_K": {"600 K": 81, "900 K": 35}, "undoped_seebeck_coefficient_with_scattering_by_density_of_states_microvolt_per_K": {"600 K": 105, "900 K": 97}, "undoped_seebeck_coefficient_by_axis_microvolt_per_K": {"a": {"600 K": 444, "900 K": 288}, "b": {"600 K": -644, "900 K": -321}, "c": {"600 K": -184, "900 K": -175}}, "undoped_conductivity_over_relaxation_time_1e18_per_ohm_m_s": {"600 K": 0.00015, "900 K": 0.0093}, "undoped_conductivity_over_relaxation_time_by_axis_1e18_per_ohm_m_s": {"a": {"600 K": 0.00022, "900 K": 0.014}, "b": {"600 K": 4.1e-05, "900 K": 0.0028}, "c": {"600 K": 0.00019, "900 K": 0.012}}, "undoped_carriers_of_each_sign_per_cm3": {"600 K": 2500000000000000.0, "900 K": 1.9e+17}, "fermi_level_below_the_valence_band_top_eV": {"300 K": [-0.08, -0.02, 0.07, 0.26], "600 K": [-0.23, -0.11, 0.03, 0.24], "900 K": [-0.4, -0.23, -0.04, 0.2]}, "conductivity_mass_in_electron_masses": {"300 K": [0.7, 0.71, 0.78, 1.4], "600 K": [0.87, 0.88, 0.94, 1.4], "900 K": [1.1, 1.1, 1.1, 1.5]}, "seebeck_mass_in_electron_masses": {"300 K": [1.0, 1.0, 1.0, 1.8], "600 K": [1.1, 1.1, 1.1, 1.8], "900 K": [1.3, 1.3, 1.4, 1.8]}, "highest_power_factor_over_relaxation_time_1e10_W_per_m_K2_s": {"300 K": 5.9, "600 K": 20, "900 K": 37}, "doping_at_that_power_factor_per_cm3": {"300 K": 1e+21, "600 K": 1e+21, "900 K": 1e+21}, "seebeck_coefficient_at_that_power_factor_microvolt_per_K": {"300 K": 54, "600 K": 101, "900 K": 140}, "with_a_coefficient_of_at_least_100_microvolt_per_K": {"highest_power_factor_over_relaxation_time_1e10_W_per_m_K2_s": {"300 K": 5.7}, "doping_at_that_power_factor_per_cm3": {"300 K": 6e+19}, "seebeck_coefficient_at_that_power_factor_microvolt_per_K": {"300 K": 155}}, "gap_of_these_bands_eV": 1.07}, "ground_state": {"method": "r²SCAN", "program": "dft", "energy_above_hull_meV_per_atom": 0, "magnetic_order": "none"}, "notes_on_the_results": {"notes": ["The bands are r²SCAN's, corrected by a fit to HSE06's own levels at 38 k-points. Near the edges the fit misses a point that is left out of it by about 7 meV, on average.", "The bands have a gap of 1.07 eV, against a gap of 0.72 eV in r²SCAN with spin–orbit coupling.", "Within 0.3 eV of their top, the valence bands have maxima at Γ (one valley), at Γ (one valley, 0.17 eV lower) and at Γ (one valley, 0.28 eV lower).", "The sums count the calculated bands' states within 1.2 eV of the band edges, with BoltzTraP2's limit on the Fermi function's argument (fd._FD_XMAX) set to 60. For the second set, our script finds the mean squared velocity at each energy in bins of 0.005 meV, on up to eight randomly shifted k-meshes.", "BoltzTraP2 interpolated the bands from 443 k-points that symmetry leaves distinct, and misses further points near the edges by about 2 meV. The crystal's lattice planes lie up to 9.0 Å apart, so each k-point near a band edge was put on a line of 12 across the zone, at right angles to those planes. As a check, the sums were repeated with lines of half as many, and with a Fourier series that is smoother from one line to the next, each time with other random shifts. That changes the given tables of Seebeck coefficients and conductivities by 3% or less, with a coefficient's size taken as at least 86 μV/K and at most 500.", "The undoped crystal's own electrons and holes change the coefficient by 10 μV/K or more up to 10¹⁸ per cm³ at 900 K, and the second set's often at heavier doping and lower temperature too. Those values hang on the gap, and on giving electrons and holes the same relaxation time.", "The undoped values hang on the gap, and the coefficient above all on the assumption that electrons and holes have the same relaxation time. At 600 K they hold only for a perfect crystal, since a real one's defects can outnumber so few carriers. At 300 K so few carriers cross the gap that they aren't given.", "The values without an axis are for grains of all orientations side by side. It can conduct under 5% as well along b as it does at best, so the coefficient there is of little use, and a few carriers of the other sign can set it.", "The highest power factor is sought among the dopings of 10¹⁷ to 10²¹ per cm³ that give the coefficient the carriers' own sign, and leave the Fermi level within 0.5 eV of the gap. At 300, 600 and 900 K it is still rising at one of those limits. At 300 K its coefficient is under 100 μV/K in size, so the carriers' own conduction of heat would leave a poor thermoelectric.", "The remaining notes are on the crystal's structure and ground state.", "Without spin–orbit coupling, a narrow gap in r²SCAN of a compound of Sb, Te, Hg or Tl can be too wide as well as too narrow."]}, "run_times": {"this_property": ["r²SCAN+SOC single point with band energies, 7 runs (12 atoms, 80 k-points): from 20 s (bands at 8 k-points) to 1.9 min (bands at 56 k-points) on 16 vCPUs, summing to 6.5 min.", "Gaussian-process model of a hybrid's correction to the bands, 3 runs: 2 to 3 s each on 4 vCPUs (AMD EPYC), summing to 7 s.", "HSE06+SOC single point with band energies, 3 runs (12 atoms, 18 k-points, light settings): from 68 s to 2.6 min (both of those: bands at 9 k-points) on 32 vCPUs, summing to 5.7 min.", "r²SCAN+SOC single point with band energies, 3 runs (12 atoms, 80 k-points, bands at 81 k-points): 73 to 77 s each on 16 vCPUs (Intel Xeon), summing to 3.8 min.", "BoltzTraP2, band interpolation and Boltzmann transport, 3 runs (12 atoms, 30 bands): from 35 s (311 irreducible k-points) to 37 s (443 irreducible k-points) on 4 vCPUs (AMD EPYC), summing to 1.8 min.", "BoltzTraP2, band interpolation and search for valleys (12 atoms, 30 bands, 206 irreducible k-points): 4 s on 4 vCPUs (AMD EPYC).", "Together these used 5.9 vCPU-hours."]}}